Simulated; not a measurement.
{"material": "amorphous Al₂SiO₅", "defect": "In in place of Al", "method": "These results are calculated by density functional theory, in the hybrid HSE06 unless a key names another functional. The film is modelled by 6 periodic cells, with no surface, which were chosen from 8 for a low energy, a wide gap and few dangling bonds. First the learned potential PET-MAD-S 1.6 quenched them from the melt at about 70 K/ps, with springs to keep hot anions from pairing. r²SCAN then aged each by keeping whichever of over 100 local disturbances lowered it, and r²SCAN+rVV10 relaxed it to zero stress. Plain r²SCAN then relaxed its atoms once more. Each site is a random Al atom of a cell. The film only relaxes about the defect, and isn't melted or annealed with it, so an impurity that was there during growth may be bonded otherwise. Our plane-wave PAW DFT code relaxed each charge at fixed volume and spin, first in r²SCAN (500 eV) from distorted starts and from the neighbouring charges' structures, and then in HSE06 (450 eV) from the best of those, at the k-point (¼, ¼, ¼), with Γ too for the band edges. Spin–orbit coupling and zero-point motion are left out. Charged cells have Kumagai and Oba's correction, and vertical levels that of Gake et al., both in our own code, with the film's dielectric constants from perturbation theory in r²SCAN, at Γ in one to three of its cells.", "known_error": "In our tests, mostly on vacancies, H and main-group guests in oxides and nitrides, a site's thermodynamic level in HSE06 moved by 0.05 eV in VASP at the same structures (root mean square), by 0.2 in a cell four times as large, and by 0.2 with 60% more starts, which moved a mean of six sites by 0.1. Most hardly moved, and a few by 1 eV or more. Those starts moved HSE06's vertical levels by 0.4 eV, and formation energies in both HSE06 and r²SCAN by 0.2, apart from two sites in Si₃N₄. Where we compared them, HSE06's gaps of such cells lay from about 1.5 eV under measured ones (SiO₂ and AlN) to about 1 over (Nb₂O₅), so whether a level near an edge is in a real film's gap isn't settled.", "check_against_measurements": "In HSE06, eleven vertical levels in amorphous oxides were 0.9 eV from measured absorption, photoemission and detrapping energies (root mean square), which misses our bar of 0.6, though an absorption also has the attraction that these leave out. The error in a change was 1.2 eV, against 2.1 for predicting none. HSE06's thermodynamic levels in two silicate glasses failed against redox potentials in melts: under 80% of pairs were in order, and changes were worse than predicting none. A melt compensates each charge and these cells don't, and the errors follow the defect's charge, by about 1 eV for each unit.", "warnings": ["Some of these results are doubtful; see the notes after them."], "definitions": "A level is the Fermi level at which two relaxed charges are equal in energy, whatever barrier lies between them. A vertical level keeps the atoms of its first charge, and has no attraction between electron and hole. Each method's edges are its own highest filled and lowest empty levels of the same cell with nothing added. They can be tail states, and they and the film's own traps can lie on the miscoordinated atoms that a fast quench leaves. U is the level at which a charge gains an electron less that at which it loses one. It is given only at sites where every carrier is on or beside the defect, and the spin on the In changes in both steps with no bond between anions made or broken, so its mean needn't be the difference of the mean levels. A carrier counts as spread if under about half of it lies in a sphere of 15 atoms' volume. So small a cell can't hold a shallow, hydrogen-like state. A state with no unpaired electron is spin-restricted. Each method has its own state of each charge, which is the lowest that it found, except that one with a spread carrier has to be 0.7 eV lower to count, and one with a carrier trapped elsewhere 0.5 eV. Charges that weren't tried can be lower, as the film itself can trap further carriers. A bond is any contact within 0.45 Å of the covalent radii's sum that no third atom bridges at over 80°. Formation energies have the Fermi level at the method's own valence edge, and exchange atoms with tetragonal In and fcc Al. They leave out what the glass itself gained, where undoing the defect shows a gain. If the In held all the change, its formal valence would be the charge plus 3. An atom's spin or share is that in its Voronoi cell.", "charges_tried": ["+1", "0", "−1", "−2"], "site": "2 of 6", "place_angstrom": [9.83, 6.77, 1.88], "bonds_of_the_Al_that_was_there_in_r2scan": "O at 1.75, O at 1.77, O at 1.79, O at 1.94, O at 1.94 Å", "the_host_cells_atoms_by_number_of_bonds_in_r2scan": {"Al": {"4": 16, "5": 11, "6": 1}, "O": {"2": 30, "3": 38, "4": 2}, "Si": {"4": 13, "5": 1}}, "structure_before_relaxing_made_from_the_r2scan_host": {"lattice_angstrom": [[11.079, -0.088, 0.298], [-0.092, 10.997, 0.283], [0.301, 0.283, 11.0]], "positions_angstrom": {"Al1": [8.32, 9.48, 2.45], "Al2": [10.05, 2.22, 4.57], "Al3": [3.9, 4.94, 5.6], "Al4": [10.62, 6.99, 7.63], "Al5": [1.14, 9.15, 8.44], "Al6": [11.02, 3.93, 8.86], "Al7": [6.73, 7.76, 1.26], "Al8": [3.5, 9.99, 9.4], "Al9": [7.45, 3.25, 11.13], "Al10": [9.58, 10.1, 8.43], "Al11": [2.56, 9.08, 6.22], "Al12": [9.04, 7.84, 9.87], "Al13": [9.25, 2.22, 7.67], "Al14": [8.51, 3.86, 2.86], "Al15": [9.54, 1.32, 1.43], "Al16": [9.08, 5.54, 4.96], "Al17": [2.67, 10.23, 3.21], "Al18": [0.98, 4.23, 3.86], "Al19": [1.66, 1.98, 1.41], "Al20": [7.14, 1.62, 5.82], "Al21": [6.53, 9.28, 9.59], "Al22": [8.64, 0.31, 10.36], "Al23": [6.57, 4.61, 5.22], "Al24": [4.54, 7.04, 9.1], "Al25": [0.09, 7.11, 4.33], "Al26": [6.05, 2.32, 2.96], "Al27": [8.04, 5.15, 8.1], "O28": [1.95, 9.27, 10.18], "O29": [0.46, 5.68, 8.0], "O30": [9.19, 2.15, 3.0], "O31": [6.58, 2.79, 4.61], "O32": [3.12, 4.11, 4.31], "O33": [7.68, 5.02, 3.88], "O34": [10.85, 0.31, 4.79], "O35": [7.87, 5.13, 6.3], "O36": [8.77, 2.04, 11.02], "O37": [8.8, 9.84, 4.04], "O38": [9.01, 0.75, 8.56], "O39": [4.33, 9.93, 3.52], "O40": [2.69, 5.3, 6.7], "O41": [7.09, 3.27, 1.89], "O42": [9.29, 3.86, 8.23], "O43": [2.78, 7.23, 0.8], "O44": [4.39, 2.6, 2.6], "O45": [6.68, 2.18, 7.42], "O46": [2.12, 1.47, 8.75], "O47": [9.19, 9.67, 6.52], "O48": [2.08, 0.93, 2.95], "O49": [10.76, 4.17, 10.54], "O50": [5.41, 6.93, 7.6], "O51": [6.47, 0.67, 2.85], "O52": [2.1, 10.29, 4.94], "O53": [2.97, 2.56, 10.99], "O54": [4.42, 0.45, 9.49], "O55": [5.19, 3.97, 6.36], "O56": [4.92, 6.14, 10.51], "O57": [1.19, 8.13, 6.9], "O58": [0.13, 1.49, 0.96], "O59": [1.9, 1.23, 6.1], "O60": [2.02, 9.55, 1.78], "O61": [4.74, 0.02, 0.97], "O62": [0.26, 10.78, 8.01], "O63": [2.81, 6.72, 8.91], "O64": [0.75, 2.51, 4.41], "O65": [9.88, 6.75, 10.98], "O66": [11.14, 8.75, 4.73], "O67": [10.19, 6.49, 6.04], "O68": [4.82, 8.81, 9.49], "O69": [8.16, 4.76, 10.61], "O70": [8.91, 10.67, 1.36], "O71": [9.78, 6.63, 3.64], "O72": [10.52, 8.4, 8.78], "O73": [4.28, 3.05, 8.61], "O74": [5.27, 7.12, 1.75], "O75": [6.09, 2.35, 10.58], "O76": [10.08, 4.07, 4.4], "O77": [3.99, 8.23, 5.79], "O78": [9.46, 4.86, 1.74], "O79": [6.57, 9.38, 2.09], "O80": [3.86, 5.07, 1.9], "O81": [1.8, 3.55, 2.3], "O82": [0.22, 7.73, 1.23], "O83": [6.73, 8.28, 5.76], "O84": [7.4, 9.39, 8.09], "O85": [1.94, 4.03, 8.9], "O86": [8.38, 7.82, 1.85], "O87": [5.28, 6.05, 5.12], "O88": [7.28, 7.98, 10.51], "O89": [6.83, 10.92, 5.97], "O90": [6.76, 10.86, 10.44], "O91": [8.91, 6.65, 8.48], "O92": [9.09, 9.67, 10.1], "O93": [6.51, 4.49, 8.61], "O94": [1.26, 5.91, 4.01], "O95": [2.74, 9.84, 7.84], "O96": [8.93, 1.95, 5.95], "O97": [11.11, 2.34, 7.89], "Si98": [5.34, 7.43, 6.08], "Si99": [1.15, 1.21, 7.51], "Si100": [1.43, 0.9, 4.54], "Si101": [9.64, 5.13, 11.1], "Si102": [5.55, 0.85, 10.54], "Si103": [7.43, 9.55, 6.48], "Si104": [10.03, 9.82, 5.03], "Si105": [1.62, 8.35, 0.8], "Si106": [2.1, 5.53, 8.14], "Si107": [5.66, 3.39, 7.85], "Si108": [2.92, 2.74, 9.41], "Si109": [3.39, 3.83, 2.73], "Si110": [5.46, 10.49, 2.56], "Si111": [4.12, 6.33, 0.95], "In112": [9.83, 6.77, 1.88]}}, "gap_in_hse06_ev": 5.74, "gap_in_r2scan_ev": 4.62, "levels": [{"charges": "+1/0", "above_valence_edge_in_hse06_ev": 1.2, "below_conduction_edge_in_hse06_ev": 4.54, "above_valence_edge_in_r2scan_ev": 0.48, "notes_on_hse06": ["Here a carrier lies mainly on the film's atoms beyond the defect's first neighbours at charge +1, in a trap that the film has anyway or that the defect made."]}, {"charges": "0/−1", "above_valence_edge_in_hse06_ev": 5.1, "below_conduction_edge_in_hse06_ev": 0.64, "above_valence_edge_in_r2scan_ev": 4.1}, {"charges": "−1/−2", "above_valence_edge_in_hse06_ev": 4.33, "below_conduction_edge_in_hse06_ev": 1.41, "above_valence_edge_in_r2scan_ev": 3.53}, {"charges": "0/−2", "above_valence_edge_in_hse06_ev": 4.72, "below_conduction_edge_in_hse06_ev": 1.03, "above_valence_edge_in_r2scan_ev": 3.81}], "vertical_levels": [{"from_charge": "−1", "to_charge": "0", "above_valence_edge_in_hse06_ev": 2.44, "below_conduction_edge_in_hse06_ev": 3.31}, {"from_charge": "−1", "to_charge": "−2", "above_valence_edge_in_hse06_ev": 5.86, "below_conduction_edge_in_hse06_ev": -0.11, "notes_on_hse06": ["Here it lies within the conduction band."]}, {"from_charge": "−2", "to_charge": "−1", "above_valence_edge_in_hse06_ev": 2.66, "below_conduction_edge_in_hse06_ev": 3.09}], "u_by_charge_in_hse06_ev": {"−1": -0.77}, "states_in_hse06": [{"charge": "+1", "unpaired_electrons": 1, "carriers": "some trapped elsewhere in the film", "lowest_of_the_charges_tried_at_fermi_levels": "below 1.20 eV", "formation_energy_in_r2scan_ev": 4.02, "correction_included_in_hse06_ev": 0.36, "bonds_of_the_added_In": "O at 1.96, O at 2.00, O at 2.08, O at 2.16, O at 2.27 Å", "atoms_with_most_spin": [{"atom": "O94", "spin": 0.59, "from_the_added_atom_angstrom": 3.3, "bonds": "Al at 1.79, Al at 1.81 Å"}, {"atom": "O71", "spin": 0.4, "from_the_added_atom_angstrom": 2.0, "bonds": "Al at 1.86, Al at 1.94, In at 2.00 Å"}], "other_minima": [{"uncorrected_energy_over_this_in_hse06_ev": 1.31, "unpaired_electrons": 1, "carriers": "on or beside the defect"}], "unpaired_electrons_tried_in_either_method": [1], "starts": {"HSE06": 3, "r²SCAN": 10}, "largest_force_ev_per_angstrom": 0.015, "relaxed_positions_of_atoms_that_moved_over_0.15_angstrom": {"Al1": [8.22, 9.63, 2.57], "Al4": [10.31, 6.77, 7.94], "Al5": [1.22, 9.08, 8.17], "Al7": [6.83, 7.76, 1.42], "Al8": [3.59, 10.02, 9.16], "Al11": [2.72, 9.16, 5.96], "Al16": [9.2, 5.46, 5.16], "Al17": [2.5, 10.29, 3.0], "Al18": [1.01, 4.27, 4.03], "Al25": [0.25, 7.42, 4.99], "Al26": [5.9, 2.38, 2.99], "Al27": [7.97, 5.04, 8.28], "O28": [2.12, 9.32, 9.95], "O32": [2.99, 4.44, 4.25], "O33": [7.84, 5.01, 4.02], "O35": [7.89, 5.06, 6.45], "O37": [8.64, 10.13, 4.13], "O39": [4.11, 9.79, 3.29], "O43": [3.41, 7.86, 0.74], "O44": [4.35, 3.0, 2.59], "O51": [6.14, 0.69, 2.93], "O52": [2.07, 10.33, 4.77], "O54": [4.53, 0.44, 9.33], "O57": [1.28, 8.17, 6.41], "O60": [1.74, 9.67, 1.6], "O66": [10.94, 8.87, 4.57], "O67": [10.05, 6.61, 6.28], "O68": [4.9, 8.83, 9.26], "O71": [10.16, 6.51, 3.96], "O72": [10.62, 8.32, 8.68], "O74": [5.59, 6.72, 1.82], "O76": [10.28, 4.07, 4.78], "O77": [4.14, 8.27, 5.63], "O80": [3.42, 5.42, 1.76], "O81": [1.69, 3.68, 2.33], "O82": [0.83, 7.33, 0.76], "O84": [7.57, 9.33, 8.18], "O86": [8.45, 7.95, 2.1], "O88": [7.31, 8.1, 10.66], "O89": [6.77, 10.9, 6.13], "O91": [8.73, 6.61, 8.68], "O92": [9.27, 9.66, 10.15], "O94": [1.1, 6.07, 4.17], "O95": [2.8, 9.8, 7.61], "Si104": [9.94, 9.99, 5.02], "Si105": [1.9, 8.46, 0.56], "Si109": [3.25, 4.14, 2.65], "Si110": [5.29, 10.47, 2.5], "Si111": [4.28, 6.48, 0.91], "In112": [10.23, 6.86, 2.0]}}, {"charge": "0", "unpaired_electrons": 0, "lowest_of_the_charges_tried_at_fermi_levels": "above 1.20 eV and below 4.72 eV", "formation_energy_in_r2scan_ev": 4.5, "bonds_of_the_added_In": "O at 1.97, O at 1.99, O at 2.08, O at 2.16, O at 2.21 Å", "unpaired_electrons_tried_in_either_method": [0], "starts": {"HSE06": 1, "r²SCAN": 11}, "largest_force_ev_per_angstrom": 0.023, "relaxed_positions_of_atoms_that_moved_over_0.15_angstrom": {"Al8": [3.6, 10.01, 9.25], "Al25": [0.03, 7.11, 4.53], "O28": [2.12, 9.33, 10.08], "O32": [3.05, 4.26, 4.27], "O39": [4.19, 9.79, 3.38], "O43": [3.39, 7.75, 0.8], "O44": [4.37, 2.85, 2.54], "O51": [6.24, 0.64, 2.87], "O60": [1.79, 9.58, 1.76], "O67": [10.22, 6.35, 6.19], "O68": [4.91, 8.83, 9.33], "O71": [9.64, 6.71, 3.9], "O74": [5.63, 6.72, 1.83], "O78": [9.44, 4.68, 1.73], "O80": [3.52, 5.32, 1.82], "O82": [0.78, 7.32, 0.82], "O86": [8.48, 7.97, 1.84], "O94": [1.13, 5.97, 3.9], "Si105": [1.91, 8.41, 0.67], "Si109": [3.3, 4.01, 2.67], "Si111": [4.32, 6.41, 0.96], "In112": [10.16, 6.76, 1.98]}}, {"charge": "−1", "unpaired_electrons": 1, "carriers": "on or beside the defect", "formation_energy_in_r2scan_ev": 8.6, "correction_included_in_hse06_ev": 0.07, "bonds_of_the_added_In": "O at 2.04, O at 2.29, O at 2.36, O at 2.41 Å", "atoms_with_most_spin": [{"atom": "In112", "spin": 0.53}], "other_minima": [{"uncorrected_energy_over_this_in_hse06_ev": 0.2, "unpaired_electrons": 1}], "unpaired_electrons_tried_in_either_method": [1], "starts": {"HSE06": 2, "r²SCAN": 18}, "largest_force_ev_per_angstrom": 0.027, "relaxed_positions_of_atoms_that_moved_over_0.15_angstrom": {"Al4": [10.13, 6.77, 8.12], "Al5": [1.25, 9.08, 7.99], "Al8": [3.64, 10.03, 9.11], "Al10": [9.66, 9.94, 8.49], "Al11": [2.8, 9.18, 5.9], "Al12": [9.79, 8.29, 11.16], "Al14": [8.35, 3.89, 2.8], "Al16": [9.13, 5.57, 5.16], "Al17": [2.55, 10.37, 3.01], "Al18": [1.03, 4.35, 4.07], "Al19": [1.58, 2.13, 1.43], "Al21": [6.69, 9.19, 9.57], "Al25": [0.2, 7.34, 4.98], "Al27": [7.93, 4.97, 8.19], "O28": [2.12, 9.4, 9.87], "O29": [0.37, 5.62, 8.12], "O32": [3.03, 4.32, 4.31], "O35": [7.85, 4.95, 6.38], "O37": [8.81, 10.02, 4.07], "O39": [4.13, 9.79, 3.3], "O42": [9.25, 3.72, 8.31], "O43": [2.7, 7.51, 0.78], "O44": [4.33, 2.85, 2.62], "O45": [6.51, 2.04, 7.36], "O48": [2.09, 1.08, 2.89], "O50": [5.28, 6.78, 7.51], "O51": [6.18, 0.65, 2.95], "O52": [2.16, 10.43, 4.79], "O54": [4.54, 0.44, 9.36], "O56": [4.78, 6.3, 10.49], "O57": [1.41, 8.18, 6.36], "O60": [1.88, 9.86, 1.52], "O61": [4.86, -0.16, 0.84], "O62": [0.34, 10.74, 7.84], "O65": [10.02, 6.65, 10.67], "O66": [11.17, 8.89, 4.59], "O67": [10.17, 6.48, 6.4], "O68": [4.95, 8.83, 9.24], "O70": [8.82, 10.77, 1.46], "O71": [9.75, 6.84, 4.08], "O72": [10.69, 8.37, 8.58], "O76": [10.23, 4.16, 4.65], "O77": [4.25, 8.32, 5.61], "O79": [6.6, 9.31, 2.34], "O80": [3.62, 5.3, 1.86], "O81": [1.72, 3.69, 2.34], "O82": [0.06, 8.23, 0.62], "O83": [6.91, 8.18, 5.89], "O84": [7.71, 9.37, 8.16], "O86": [8.55, 7.96, 1.72], "O88": [7.33, 8.1, 10.67], "O90": [6.9, 10.83, 10.35], "O91": [8.52, 6.51, 8.51], "O92": [9.48, 9.78, 10.27], "O93": [6.42, 4.3, 8.66], "O94": [1.15, 6.11, 4.11], "O95": [2.88, 9.84, 7.55], "Si102": [5.66, 0.76, 10.45], "Si103": [7.6, 9.5, 6.53], "Si105": [1.61, 8.68, 0.47], "Si107": [5.57, 3.27, 7.81], "Si109": [3.29, 4.04, 2.72], "Si111": [4.02, 6.54, 0.93], "In112": [10.88, 6.37, 2.45]}}, {"charge": "−2", "unpaired_electrons": 0, "carriers": "on or beside the defect", "lowest_of_the_charges_tried_at_fermi_levels": "above 4.72 eV", "formation_energy_in_r2scan_ev": 12.13, "correction_included_in_hse06_ev": 0.51, "bonds_of_the_added_In": "O at 2.35, O at 2.41, O at 2.47, Al at 2.98 Å", "unpaired_electrons_tried_in_either_method": [0, 2], "starts": {"HSE06": 2, "r²SCAN": 32}, "largest_force_ev_per_angstrom": 0.037, "relaxed_positions_of_atoms_that_moved_over_0.15_angstrom": {"Al1": [9.57, 9.01, 1.9], "Al2": [9.98, 2.08, 4.58], "Al4": [10.28, 6.86, 7.89], "Al5": [1.22, 9.17, 8.17], "Al7": [6.74, 7.98, 1.33], "Al8": [3.57, 10.13, 9.22], "Al10": [9.58, 9.95, 8.47], "Al11": [2.73, 9.2, 6.08], "Al12": [8.89, 7.68, 10.44], "Al14": [8.43, 3.74, 2.94], "Al15": [9.53, 1.21, 1.54], "Al17": [2.76, 10.42, 3.09], "Al18": [0.71, 4.19, 3.8], "Al25": [0.11, 7.02, 4.64], "Al26": [5.89, 2.39, 2.99], "O28": [2.03, 9.48, 9.99], "O30": [9.0, 1.95, 3.12], "O32": [3.43, 4.12, 4.33], "O36": [8.66, 1.88, 11.2], "O37": [9.33, 9.63, 3.52], "O39": [4.31, 9.77, 3.29], "O43": [2.73, 7.68, 0.9], "O44": [4.37, 2.9, 2.33], "O47": [9.2, 9.62, 6.18], "O48": [2.22, 1.11, 2.98], "O49": [10.74, 3.87, 10.47], "O51": [6.17, 0.72, 3.1], "O52": [2.22, 10.39, 4.83], "O56": [4.73, 6.38, 10.62], "O57": [1.51, 8.15, 6.76], "O58": [0.09, 1.64, 1.29], "O60": [2.03, 10.09, 1.56], "O61": [4.86, 0.16, 0.95], "O65": [10.11, 6.44, 10.8], "O66": [11.38, 8.65, 4.81], "O67": [10.06, 6.47, 6.23], "O68": [4.87, 8.94, 9.31], "O70": [9.32, 10.57, 1.13], "O71": [9.88, 6.61, 3.79], "O72": [10.62, 8.43, 8.56], "O74": [5.27, 7.28, 1.82], "O76": [9.93, 3.97, 4.38], "O77": [4.21, 8.41, 5.74], "O78": [9.42, 4.38, 1.69], "O79": [6.7, 9.56, 2.01], "O80": [3.54, 5.45, 2.01], "O82": [0.09, 8.49, 1.03], "O84": [7.63, 9.44, 8.02], "O86": [8.48, 7.75, 1.33], "O88": [7.08, 7.97, 10.54], "O91": [8.72, 6.64, 8.68], "O92": [9.05, 9.49, 10.1], "O94": [1.2, 5.7, 4.42], "O95": [2.81, 10.05, 7.67], "Si101": [9.69, 4.9, 11.1], "Si104": [10.2, 9.7, 4.83], "Si105": [1.62, 8.85, 0.64], "Si109": [3.37, 4.06, 2.74], "Si111": [4.02, 6.65, 1.06], "In112": [11.2, 6.07, 1.93]}}], "notes_on_the_results": {"warnings": ["HSE06 often shares a hole between two O in silica, as at five of our six sites of Al there, where spin resonance finds it on one."]}}